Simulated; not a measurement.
{"formula": "Ba2ZnHfSe5", "space_group": "Cmc2_1", "property": "effective masses", "method": {"name": "r²SCAN+rVV10 without spin–orbit coupling or phonons, as the bare bands' conductivity masses, averaged over each edge's carriers at 300 K", "program": "The DFT code and BoltzTraP2 26.3.1", "known_error": "In our tests against HSE06 with spin–orbit coupling, r²SCAN's mean masses were 8% off for the electrons of 12 semiconductors and 13% off for the holes of nine, which were mostly too light."}, "notes": ["A carrier's mass is the harmonic mean over directions.", "The distance to the next band is the least at one k-point, among the states within 0.1 eV of the edge.", "Coordinates of k are in the reciprocal axes of the conventional cell."], "caution": "The crystal's structure or ground state is in some doubt; see the notes after the results.", "values": {"electron_mass_mₑ": 0.48, "electron_masses_by_direction_mₑ": {"along a": 0.21, "along c": 0.93, "along b": 3.4}, "electron_density_of_states_mass_mₑ": 0.77, "effective_density_of_conduction_states_at_300_K_per_cm3": 1.7e+19, "conduction_bottom_at": "zone-boundary point k = (0, 1, 0)", "distance_to_the_next_conduction_band_eV": 0.23, "hole_mass_mₑ": 1.1, "hole_masses_by_direction_mₑ": {"along a": 0.8, "along c": 1.2, "along b": 1.5}, "hole_density_of_states_mass_mₑ": 1.1, "effective_density_of_valence_states_at_300_K_per_cm3": 2.9e+19, "valence_top_at": "Γ", "distance_to_the_next_valence_band_eV": 0.01}, "structure": {"cell": {"a": 4.105, "b": 18.582, "c": 13.037}, "sites": [["Ba", "4a", 0, 0.1139, 0], ["Ba", "4a", 0, 0.1268, 0.3773], ["Zn", "4a", 0, 0.4418, 0.2464], ["Hf", "4a", 0, 0.2077, 0.6736], ["Se", "4a", 0, 0.0614, 0.6432], ["Se", "4a", 0, 0.2886, 0.0381], ["Se", "4a", 0, 0.305, 0.3138], ["Se", "4a", 0, 0.3469, 0.6855], ["Se", "4a", 0, 0.4995, 0.4084]], "relaxed_in": "r²SCAN+rVV10", "starting_structure": "a calculated one from the Alexandria database"}, "ground_state": {"method": "r²SCAN+rVV10", "program": "dft", "energy_above_hull_meV_per_atom": 29, "magnetic_order": "none"}, "notes_on_the_results": {"notes": ["The remaining notes are on the crystal's structure and ground state.", "At its size, the gap in r²SCAN+rVV10 is typically 20 to 40% too narrow, by our tests, and can be under half the real one."]}, "run_times": {"this_property": ["r²SCAN+rVV10 single point with band energies, 6 runs (18 atoms, 80 k-points): from 22 s (bands at 28 k-points) to 2.4 min (bands at 320 k-points) on 16 vCPUs (AMD EPYC), summing to 8.3 min.", "BoltzTraP2, band interpolation and Boltzmann transport (18 atoms, 7 bands, 528 irreducible k-points): 12 s on 4 vCPUs (Intel Xeon).", "Together these used 2.2 vCPU-hours."]}}